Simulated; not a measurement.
{"formula": "Ni3Cu", "space_group": "Pnma", "property": "Bader charges", "method": {"name": "r²SCAN, with Bader's analysis of the density", "program": "our DFT code", "known_error": "In our tests on over 100 crystals, our DFT code's and VASP's mean charges of an element differed by 0.01 e in the median, and by about 0.3 e at most, in perchlorates, where our DFT code's match a calculation with all the electrons."}, "notes": ["A Bader charge is not an oxidation state: in a salt it's usually smaller, and in an alloy it also counts how the atoms share the space.", "Our own script averages the atoms' charges, and gives any maximum of the density on a bond between two like atoms of a non-metal or metalloid to those atoms.", "Electrons between the atoms, as in an electride, count as an atom's unless the density has a maximum there.", "The remaining notes are on the crystal's structure and ground state.", "r²SCAN can give a metal moments that are too large, or that the real one lacks, and can choose the wrong order."], "caution": "The crystal's structure or ground state is in some doubt; see the notes after the results.", "values": {"mean_charges_e": {"Ni": -0.01, "Cu": 0.04}, "mean_basin_volumes_Å3": {"Ni": 10.8, "Cu": 10.6}}, "structure": {"cell": {"a": 4.269, "b": 8.121, "c": 4.949}, "sites": [["Ni", "4c", 0.0841, 0.25, 0.1324], ["Ni", "8d", 0.2465, 0.5017, 0.8769], ["Cu", "4c", 0.0825, 0.25, 0.6279]], "relaxed_in": "r²SCAN", "starting_structure": "a calculated one from the Alexandria database"}, "ground_state": {"method": "r²SCAN", "program": "our DFT code", "energy_above_hull_meV_per_atom": 57, "magnetic_order": "ferromagnetic"}, "notes_on_the_results": {"notes": ["The remaining notes are on the crystal's structure and ground state.", "Another structure of this formula, one from Alexandria in space group R-3m, lies 31 meV per atom below the crystal."]}, "run_times": {"this_property": ["Our DFT code, r²SCAN single point with Bader charges (16 atoms, 480 k-points, spin-polarised): 64 s on 16 vCPUs (AMD EPYC)."]}}